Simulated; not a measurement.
{"formula": "BaMo2TeO9", "space_group": "P2_1", "property": "Pockels effect", "method": {"name": "r²SCAN perturbation theory for χ⁽²⁾, the Raman tensors, the Born charges and the vibrations at Γ, in a clamped cell at 0 K and at low optical frequency", "program": "The DFT code, with our own scripts for combining those by Veithen, Gonze and Ghosez's formula", "known_error": "In our tests on ten bulk crystals with gaps over 1.5 eV in r²SCAN, a main entry was typically 16% from the measured one and 0.6 to 1.3 times it, but three or four times off against films of AlN and GaN, and other entries were rougher."}, "notes": ["r is in Voigt's notation, with x, y and z along a, b and c. Symmetry gives the entries that aren't listed, and all change sign in the inverted crystal.", "Each largest value is over all polarisations of the light and directions of the field. The field's sense, which isn't given, is the one that makes r positive, and its parts' signs follow that.", "A field E changes the refractive index n by −n³rE/2.", "The electrons' and the ions' parts are given for the six largest entries only.", "The values leave out spin–orbit coupling.", "The remaining notes are on the crystal's structure and ground state.", "In a wide-gap oxide of Ti, V, Nb, Ta, Mo or W, the gap in r²SCAN is typically 0 to 15% below the measured edge of absorption, by our tests."], "structure": {"cell": {"a": 5.566, "b": 7.488, "c": 8.852, "beta": 90.74}, "sites": [["Ba", "2a", 0.2221, 0, 0.4333], ["Mo", "2a", 0.2759, 0.5273, 0.2719], ["Mo", "2a", 0.2893, 0.7065, 0.8254], ["Te", "2a", 0.1168, 0.2682, 0.9227], ["O", "2a", 0.0029, 0.1492, 0.6947], ["O", "2a", 0.0393, 0.4864, 0.8312], ["O", "2a", 0.0484, 0.3492, 0.1289], ["O", "2a", 0.2103, 0.6868, 0.0578], ["O", "2a", 0.211, 0.7237, 0.6343], ["O", "2a", 0.2737, 0.3727, 0.4183], ["O", "2a", 0.4716, 0.9081, 0.8566], ["O", "2a", 0.4844, 0.0495, 0.171], ["O", "2a", 0.4823, 0.6845, 0.3363]], "relaxed_in": "r²SCAN", "starting_structure": "a measured one from the Crystallography Open Database"}, "values": {"largest_r_pm_per_V": 9.0, "largest_n3r_pm_per_V": 78.6, "largest_n3r_over_the_permittivity_along_the_field_pm_per_V": 3.63, "of_the_largest_r": {"light_polarised": "at θ = 52° from z and φ = 157° from x", "field": "at θ = 89° from z and φ = −73° from x", "electrons_part_pm_per_V": 0.89, "ions_part_pm_per_V": 8.11, "clamped_permittivity_along_the_field": 22.1, "vibrations_that_give_most": [{"frequency_cm-1": 171, "part_pm_per_V": 2.81, "kinetic_energy": "70% on O, 15% on Te and 14% on Mo"}]}, "of_the_largest_n3r": {"light_polarised": "at θ = 67° from z and φ = 141° from x", "field": "at θ = 86° from z and φ = −59° from x", "refractive_index": 2.076, "r_pm_per_V": 8.78, "electrons_part_pm_per_V": 0.76, "ions_part_pm_per_V": 8.02, "vibrations_that_give_most": [{"frequency_cm-1": 171, "part_pm_per_V": 1.98, "kinetic_energy": "70% on O, 15% on Te and 14% on Mo"}]}, "of_the_largest_n3r_over_the_permittivity": {"light_polarised": "at θ = 59° from z and φ = 139° from x", "field": "at θ = 65° from z and φ = 121° from x", "refractive_index": 2.063, "r_pm_per_V": 7.9, "electrons_part_pm_per_V": 1.09, "ions_part_pm_per_V": 6.81, "clamped_permittivity_along_the_field": 19.1, "vibrations_that_give_most": [{"frequency_cm-1": 171, "part_pm_per_V": 1.91, "kinetic_energy": "70% on O, 15% on Te and 14% on Mo"}]}, "r_pm_per_V": {"r12": 6.46, "r32": 6.0, "r22": 5.27, "r61": 4.75, "r52": -2.74, "r43": 1.92, "r63": 1.81, "r41": -1.26}, "electrons_parts_pm_per_V": {"r12": 0.25, "r32": 0.68, "r22": 0.71, "r61": 0.23, "r52": -0.45, "r43": 0.59}, "ions_parts_pm_per_V": {"r12": 6.21, "r32": 5.32, "r22": 4.55, "r61": 4.52, "r52": -2.29, "r43": 1.32}, "refractive_indices_for_light_polarised": {"at θ = 21° from z and φ = 180° from x": 2.008, "at θ = 69° from z and φ = 0° from x": 2.097, "along b": 2.14}}, "ground_state": {"method": "r²SCAN", "program": "dft", "energy_above_hull_meV_per_atom": 4, "magnetic_order": "none"}, "notes_on_the_results": {"notes": ["The electrons' response keeps r²SCAN's own gap, which is about 3.2 eV on its k-mesh, though a mesh can miss the band edges. The cell is clamped, as above its acoustic resonances, so the part that a piezoelectric strain adds is left out."]}, "run_times": {"this_property": ["r²SCAN DFPT Raman tensors and χ⁽²⁾ with their ground state (26 atoms, 18 k-points, further k-points of its own for the field's response): 2.1 min on 16 vCPUs (Intel Xeon).", "r²SCAN DFPT Γ-point phonons, permittivity and Born charges with their ground state (26 atoms, 24 k-points, further k-points of its own for the field's response): 2.4 min on 16 vCPUs (Intel Xeon).", "r²SCAN DFPT Γ-point phonons with their ground state (26 atoms, 96 k-points): 7.7 min on 16 vCPUs (Intel Xeon).", "Together these used 3.3 vCPU-hours."]}}